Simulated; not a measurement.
{"formula": "Hg2Cd2ZnSe5", "space_group": "I-4m2", "property": "point defect", "of": {"defect": "Se vacancy", "site": ["Se", "2c", 0, 0.5, 0.25]}, "method": {"name": "HSE06 supercell at one k-point, with the atoms held where r²SCAN+rVV10 left them after a search in PBEsol, and corrected for its size", "program": "VASP 6.6.1, with our DFT code for the band gap and the permittivities, and pydefect 0.10.1 for the correction", "known_error": "Seven anion vacancies' levels were 0.5 eV from measured ones on average."}, "notes": ["Only the nearest neighbours are listed, so longer bonds may be left out."], "caution": "The crystal's structure or ground state is in some doubt; see the notes after the results.", "values": {"host_band_gap_eV": 0.78, "stable_charges": [2, 0], "further_charges_may_be_stable": true, "transition_levels": [{"charges": "+2/0", "above_valence_band_eV": 0.71, "below_conduction_band_eV": 0.08}]}, "structure": {"cell": {"a": 4.239, "c": 30.427}, "sites": [["Hg", "4e", 0, 0, 0.1977], ["Cd", "4e", 0, 0, 0.406], ["Zn", "2a", 0, 0, 0], ["Se", "2c", 0, 0.5, 0.25], ["Se", "4f", 0, 0.5, 0.0424], ["Se", "4f", 0, 0.5, 0.6452]], "relaxed_in": "r²SCAN+rVV10", "starting_structure": "a calculated one, made by putting other elements into a structure from the Materials Project or the Crystallography Open Database and relaxing it with the learned potential PET-OMat"}, "ground_state": {"method": "r²SCAN+rVV10", "program": "our DFT code", "energy_above_hull_meV_per_atom": 23, "magnetic_order": "none"}, "notes_on_the_results": {"notes": ["Charges from +2 to −2 were calculated, in a supercell of 50 atoms whose images lie 9.5 Å apart. There, at one mean-value k-point, away from Γ, VASP relaxed 17 defect structures with PBEsol, and then, with r²SCAN+rVV10, the best at each charge that the defect held. A relaxation stops, often at its first step in the second functional, once it is predicted to gain under 4 meV more in the first or 8 meV in the second, and that gain is counted. One that runs out of steps may have up to 50 meV left. The size correction (after Kumagai and Oba) uses a static permittivity taken as 12.3 to 15.5 by axis. In our DFT code's perturbation theory with r²SCAN a polar vibration is too near zero in frequency to fix the permittivity, and that vibration is taken as real and very soft. That functional gives this crystal a direct gap of only 0.32 eV, so the permittivity is a rough one, from a coarse k-mesh that avoids the points of high symmetry. Of three sites it is on the one that is lowest at a charge of +2, by 0.43 and 0.86 eV in PBEsol. Its other charges were started only there, and on another site its levels may differ.", "VASP then ran HSE06 on three of the defect's structures and on the perfect cell, with the atoms held. Those are the states that were stable in r²SCAN or might become so, and the hybrid hasn't tested any other charge. The valence-band top is the perfect cell's highest level, moved by r²SCAN's step from its k-point to the true top, and the gap of 0.8 eV is HSE06's by our DFT code. These values leave out spin–orbit coupling, which narrows the ground state's gap by 0.09 eV.", "As the Fermi level rises through the gap, the defect's charge goes from +2 to 0. (+2/0) lies 0.71 eV above the valence-band top and 0.08 eV below the conduction-band bottom. It takes more than one electron at once, but there the charge +1 lies 0.06 eV higher by a hydrogen-like estimate, so near that a negative U isn't shown. No negative state was found to be stable in the gap.", "Counting from the valence-band top, the study from r²SCAN+rVV10's energies, in the same gap, has (+2/0) at 0.41 eV.", "At a charge of +2, its 4 nearest Hg (at first 2.65 Å away) move about 0.6 Å outwards. At a charge of 0, one Hg atom nearby moves 1.0 Å towards the site, and then has 1 Hg at 2.67 Å and 3 Se at 2.71 to 2.99 Å, while one other Hg atom moves 1.0 Å towards the site.", "The remaining notes are on the crystal's structure and ground state.", "In r²SCAN+rVV10, a gap as narrow as this crystal's is often half the real one, or less."]}, "run_times": {"this_property": ["Our DFT code, r²SCAN single point, 2 runs (10 atoms): 13 s (49 k-points) and 24 s (243 k-points) on 4 vCPUs (AMD EPYC).", "Our DFT code, r²SCAN single point with band energies, 3 runs (10 atoms, 81 k-points): from 18 s (bands at 3 k-points) to 37 s (bands at 60 k-points) on 4 vCPUs (AMD EPYC), summing to 73 s.", "Our DFT code, HSE06 single point (10 atoms, 81 k-points): 80 s on 16 vCPUs (AMD EPYC).", "Our DFT code, r²SCAN single point with band energies (10 atoms, 81 k-points, bands at 4 k-points): 16 s on 4 vCPUs (AMD EPYC).", "Our DFT code, r²SCAN DFPT permittivity and Born charges with their ground state (10 atoms, 25 k-points): 8.1 min on 4 vCPUs (AMD EPYC).", "Our DFT code, r²SCAN DFPT Γ-point phonons with their ground state (10 atoms, 25 k-points): 42 min on 4 vCPUs (AMD EPYC).", "pydefect, finite-size charge corrections, 19 runs: 2 to 3 s each on 4 vCPUs (AMD EPYC), summing to 46 s.", "Its runs, timed or not, include those on the perfect crystal, and the semilocal search for the defect's structures."]}}